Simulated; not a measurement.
{"formula": "C16H12N4O2S", "space_group": "P-1", "property": "spin–orbit splittings at the band edges", "method": {"name": "r²SCAN with spin–orbit coupling", "program": "dft", "known_error": "In our tests on 11 semiconductors with no atom heavier than tellurium, r²SCAN's split-off energies were typically 5% under the measured ones (in Carrier and Wei, arXiv:cond-mat/0403409), while its gaps are usually too narrow, and its spin splittings have had only one test against measurement (Sakano et al., arXiv:1205.3005)."}, "notes": ["The bands, and so the gap, were made self-consistent with spin–orbit coupling, with no atom moved.", "The crystal has an inversion, which with time reversal keeps every level twofold, so no band's spins are split.", "Coordinates of k are in the reciprocal axes of the conventional cell."], "caution": "The crystal's structure or ground state is in some doubt; see the notes after the results.", "values": {"r²SCAN_gap_without_the_coupling_eV": 0.85, "r²SCAN_gap_with_the_coupling_eV": 0.85, "valence_top_at": "zone-boundary point k = (0.5, 0.5, 0)", "conduction_bottom_at": "zone-boundary point k = (0.5, 0.5, 0)", "valence_spin_splitting_meV": 0, "valence_spin_splitting_coefficient_α_eV_Å": 0, "conduction_spin_splitting_meV": 0, "conduction_spin_splitting_coefficient_α_eV_Å": 0}, "structure": {"cell": {"a": 6.987, "b": 8.205, "c": 12.666, "alpha": 81.79, "beta": 76.62, "gamma": 84.22}, "sites": [["C", "2i", 0.0303, 0.0646, 0.1463], ["C", "2i", 0.044, 0.8689, 0.3431], ["C", "2i", 0.0358, 0.9711, 0.6561], ["C", "2i", 0.0477, 0.869, 0.7543], ["C", "2i", 0.1112, 0.9053, 0.1445], ["C", "2i", 0.1175, 0.801, 0.2433], ["C", "2i", 0.1338, 0.7082, 0.756], ["C", "2i", 0.1827, 0.5329, 0.3439], ["C", "2i", 0.2081, 0.567, 0.7635], ["C", "2i", 0.2495, 0.5703, 0.1396], ["C", "2i", 0.2825, 0.4036, 0.7747], ["C", "2i", 0.2912, 0.3147, 0.8767], ["C", "2i", 0.3512, 0.3156, 0.6817], ["C", "2i", 0.3616, 0.1498, 0.8873], ["C", "2i", 0.4298, 0.1463, 0.6917], ["C", "2i", 0.4313, 0.064, 0.798], ["H", "2i", 0.0233, 0.1419, 0.0702], ["H", "2i", 0.0477, 0.7935, 0.4201], ["H", "2i", 0.0301, 0.5178, 0.3888], ["H", "2i", 0.0945, 0.923, 0.5787], ["H", "2i", 0.1226, 0.5674, 0.1028], ["H", "2i", 0.1705, 0.8595, 0.0666], ["H", "2i", 0.2618, 0.5805, 0.3968], ["H", "2i", 0.2521, 0.413, 0.3247], ["H", "2i", 0.2438, 0.3767, 0.9494], ["H", "2i", 0.3118, 0.4448, 0.1557], ["H", "2i", 0.3603, 0.6409, 0.081], ["H", "2i", 0.3661, 0.0866, 0.9677], ["O", "2i", 0.4097, 0.1734, 0.2635], ["O", "2i", 0.4676, 0.8229, 0.9107], ["N", "2i", 0.1905, 0.6417, 0.242], ["N", "2i", 0.3486, 0.3781, 0.5786], ["N", "2i", 0.485, 0.0866, 0.5955], ["N", "2i", 0.4994, 0.1053, 0.1843], ["S", "2i", 0.4374, 0.2334, 0.5035]], "relaxed_in": "r²SCAN+rVV10", "starting_structure": "a measured one from the Crystallography Open Database"}, "ground_state": {"method": "r²SCAN+rVV10", "program": "dft", "energy_above_hull_meV_per_atom": 375, "magnetic_order": "none"}, "notes_on_the_results": {"notes": ["Without the coupling, neither edge is a threefold level that lies clear of the other bands, so no split-off energy is given.", "The remaining notes are on the crystal's structure and ground state.", "In our tests on crystals of molecules, so narrow a gap in r²SCAN+rVV10 was typically 25 to 40% narrower than HSE06's, which may itself be too narrow."]}, "run_times": {"this_property": ["r²SCAN single point, 2 runs (70 atoms): 5 s (18 k-points) and 35 s (72 k-points) on 16 vCPUs.", "r²SCAN single point with band energies, 3 runs (70 atoms, 36 k-points): from 10 s (bands at 15 k-points) to 85 s (bands at 45 k-points) on 16 vCPUs, summing to 2.5 min.", "r²SCAN+SOC single point with band energies (70 atoms, 24 k-points, with a search for the band edges over many further k-points): 56 s on 16 vCPUs (Intel Xeon).", "Together these used 66 vCPU-minutes."]}}